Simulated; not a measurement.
{"formula": "RbLi(BH4)2", "space_group": "Cmc2_1", "property": "Pockels effect", "method": {"name": "r²SCAN perturbation theory for χ⁽²⁾, the Raman tensors, the Born charges and the vibrations at Γ, in a clamped cell at 0 K and at low optical frequency", "program": "The DFT code, with our own scripts for combining those by Veithen, Gonze and Ghosez's formula", "known_error": "In our tests of χ⁽²⁾, from which the electrons' part follows, on 17 crystals with gaps over 1.5 eV in r²SCAN, a main entry was typically 15% from the one measured with infrared light and at worst 3 times it, in NaNO₂, and small entries were far rougher."}, "notes": ["The electrons' response keeps r²SCAN's own gap, which is about 6.3 eV on its k-mesh, though a mesh can miss the band edges. The electrons' part of r doesn't rest on the vibrations, and is given for its own best directions.", "The groups that contain hydrogen are held in one orientation here. In a real crystal such groups often turn or are disordered, which can average their share of the effect away.", "The remaining notes are on the crystal's structure and ground state.", "The gap in r²SCAN is typically 20 to 30% too narrow, by our tests."], "caution": "Some of these results are doubtful; see the notes after them.", "structure": {"cell": {"a": 4.5, "b": 14.2, "c": 7.838}, "sites": [["Rb", "4a", 0, 0.1269, 0], ["Li", "4a", 0, 0.3961, 0.0558], ["B", "4a", 0, 0.1881, 0.5843], ["B", "4a", 0, 0.4845, 0.7778], ["H", "4a", 0, 0.102, 0.5759], ["H", "4a", 0, 0.2218, 0.4412], ["H", "4a", 0, 0.4306, 0.3028], ["H", "4a", 0, 0.4692, 0.6246], ["H", "8b", 0.2191, 0.2133, 0.6648], ["H", "8b", 0.2239, 0.4505, 0.839]], "relaxed_in": "r²SCAN", "starting_structure": "a calculated one from the Materials Cloud three-dimensional crystals database, as copied in the data set Massive Atomic Diversity"}, "values": {"largest_r_pm_per_V": null, "largest_n3r_pm_per_V": null, "largest_n3r_over_the_permittivity_along_the_field_pm_per_V": null, "largest_electrons_part_pm_per_V": 0.14, "refractive_indices_for_light_polarised": {"along a": 1.569, "along b": 1.548, "along c": 1.566}}, "ground_state": {"method": "r²SCAN", "program": "dft", "energy_above_hull_meV_per_atom": 9, "magnetic_order": "none"}, "notes_on_the_results": {"notes": ["No r is given. A vibration at Γ is imaginary, at 70i cm⁻¹, so in r²SCAN the crystal would distort, unless zero-point motion or heat holds it. The ions' response is given only at a minimum. That vibration's kinetic energy is 77% H and 21% Li. Moving the atoms along the vibration at 70i cm⁻¹ would lower the space group to Cc.", "The remaining notes are on the crystal's structure and ground state.", "The crystal lies 9 meV per atom above another structure of this formula, one built by analogy with a form of KLiB₂H₈, in space group Pnma."]}, "run_times": {"this_property": ["r²SCAN DFPT Raman tensors and χ⁽²⁾ with their ground state (24 atoms, 12 k-points, 96-point k-mesh for the density and further k-points of its own for the field's response): 51 s on 16 vCPUs (Intel Xeon).", "r²SCAN DFPT Γ-point phonons, permittivity and Born charges with their ground state (24 atoms, 45 k-points, 96-point k-mesh for the field's response in a reduced basis, 192-point k-mesh for the sum of the electric susceptibility): 3.4 min on 16 vCPUs (AMD EPYC).", "Together these used 68 vCPU-minutes."]}}